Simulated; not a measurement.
{"formula": "C8H14O5", "space_group": "P2_1", "property": "spin–orbit splittings at the band edges", "method": {"name": "r²SCAN with spin–orbit coupling", "program": "dft", "known_error": "In our tests on 11 semiconductors with no atom heavier than tellurium, r²SCAN's split-off energies were typically 5% under the measured ones (in Carrier and Wei, arXiv:cond-mat/0403409), while its gaps are usually too narrow, and its spin splittings have had only one test against measurement (Sakano et al., arXiv:1205.3005)."}, "notes": ["The bands, and so the gap, were made self-consistent with spin–orbit coupling, with no atom moved.", "Coordinates of k are in the reciprocal axes of the conventional cell.", "The remaining notes are on the crystal's structure and ground state.", "In a crystal of molecules, the gap in r²SCAN+rVV10 was typically 35 to 45% narrower than by G₀W₀ in our tests."], "structure": {"cell": {"a": 6.166, "b": 6.216, "c": 10.764, "beta": 93.57}, "sites": [["C", "2a", 0.0086, 0, 0.0693], ["C", "2a", 0.0023, 0.5745, 0.6224], ["C", "2a", 0.2204, 0.3781, 0.7723], ["C", "2a", 0.2482, 0.1669, 0.6982], ["C", "2a", 0.4063, 0.0371, 0.7837], ["C", "2a", 0.4364, 0.3953, 0.8485], ["C", "2a", 0.4154, 0.4678, 0.3018], ["C", "2a", 0.4282, 0.6412, 0.4025], ["H", "2a", 0.0014, 0.7308, 0.5776], ["H", "2a", 0.0035, 0.4477, 0.5523], ["H", "2a", 0.0537, 0.1489, 0.1181], ["H", "2a", 0.1436, 0.062, 0.3258], ["H", "2a", 0.1279, 0.5287, 0.9982], ["H", "2a", 0.146, 0.9416, 0.0202], ["H", "2a", 0.0922, 0.0879, 0.6779], ["H", "2a", 0.1746, 0.5817, 0.1973], ["H", "2a", 0.3329, 0.9007, 0.829], ["H", "2a", 0.3265, 0.7791, 0.3725], ["H", "2a", 0.4305, 0.4874, 0.9343], ["H", "2a", 0.3795, 0.5839, 0.4924], ["H", "2a", 0.4583, 0.3112, 0.3424], ["H", "2a", 0.4449, 0.9709, 0.2098], ["O", "2a", 0.0416, 0.3337, 0.8448], ["O", "2a", 0.1937, 0.5666, 0.7032], ["O", "2a", 0.2094, 0.4465, 0.2394], ["O", "2a", 0.3479, 0.2006, 0.5834], ["O", "2a", 0.495, 0.1796, 0.8795]], "relaxed_in": "r²SCAN+rVV10", "starting_structure": "a measured one from the Crystallography Open Database"}, "values": {"r²SCAN_gap_without_the_coupling_eV": 5.76, "r²SCAN_gap_with_the_coupling_eV": 5.76, "valence_top_at": "Γ", "conduction_bottom_at": "zone-boundary point k = (0.5, 0, −0.5)", "valence_spin_splitting_meV": 0, "valence_spin_splitting_coefficient_α_eV_Å": "under 0.05", "conduction_spin_splitting_meV": 0, "conduction_spin_splitting_coefficient_α_eV_Å": "under 0.05"}, "ground_state": {"method": "r²SCAN+rVV10", "program": "dft", "energy_above_hull_meV_per_atom": 249, "magnetic_order": "none"}, "notes_on_the_results": {"notes": ["Without the coupling, neither edge is a threefold level that lies clear of the other bands, so no split-off energy is given.", "Spins at the valence edge: the band's two branches lie within 1 meV of each other. Near Γ they have no splitting that is linear in k, or one with a coefficient under 0.05 eV Å.", "Spins at the conduction edge: the band's two branches lie within 1 meV of each other. Near the zone-boundary point k = (0.5, 0, −0.5) they have no splitting that is linear in k, or one with a coefficient under 0.05 eV Å.", "The remaining notes are on the crystal's structure and ground state.", "Its volume ends 9% smaller than in the measured structure from which it began. The calculation leaves out thermal and zero-point expansion."]}, "run_times": {"this_property": ["r²SCAN single point, 2 runs (54 atoms): 9 s (24 k-points) and 10 s (90 k-points) on 16 vCPUs.", "r²SCAN single point with band energies, 2 runs (54 atoms, 24 k-points): 10 s (bands at 20 k-points) and 24 s (bands at 73 k-points) on 16 vCPUs (AMD EPYC).", "r²SCAN+SOC single point with band energies (54 atoms, 24 k-points, with a search for the band edges over many further k-points): 91 s on 16 vCPUs (AMD EPYC).", "Together these used 38 vCPU-minutes."]}}